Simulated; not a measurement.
{"formula": "Ti3IrS8", "space_group": "R-3m", "property": "orbital make-up of the electronic states", "method": {"name": "r²SCAN+rVV10, with Löwdin's projections of the states", "program": "our DFT code", "known_error": "In our tests on 61 crystals, our DFT code and VASP agreed within 0.05 eV on a centre and 1 point on a share nine times in ten, but another choice of orbitals often changes a share by 10 to 60% of itself, and typically moves a centre by 0.1 eV, or by 0.3 for an early metal's d and 0.7 for a metal's p."}, "notes": ["Our DFT code projects the states on free atoms' orbitals, made orthogonal by Löwdin's method, and our own script averages over energy, so counts and shares are approximate.", "A shell's centre is the mean energy of the middle 80% of its filled states, over all its element's atoms, and its marks are the means around their 10% and 90% points. Its count includes its share of the bonds, so a formally empty shell has one too.", "Energies are from the Fermi level, and states are counted down to −12 eV, or −17 for Ti 3d and S 3p. A shell may have gaps between its marks, so its centre is a mean and needn't be a level. Weight in a distant band can pull a mark far out, and the centre too.", "Densities of states are of both spins, and are converged to about 5%, except beside narrow peaks and in dips. Those at the Fermi level are averaged over about 0.1 eV, so beside a steep edge they take in its tail.", "The rest of the states lies in shells that aren't named, such as most elements' outer s, or in no orbital, as between the atoms. Most metals' empty p shells aren't projected on, so their neighbours' counts and shares take in part of that weight.", "These states are calculated without spin–orbit coupling, which would split Ir 5d."], "values": {"filled_shells": {"Ti 3d": {"electrons_per_atom": 2.7, "centre_eV": null, "lower_mark_eV": null, "upper_mark_eV": -1.1}, "Ir 5d": {"electrons_per_atom": 7.4, "centre_eV": -3.23, "lower_mark_eV": -5.2, "upper_mark_eV": -0.4}, "S 3p": {"electrons_per_atom": 4.5, "centre_eV": -2.99, "lower_mark_eV": -5.1, "upper_mark_eV": -0.9}}, "states_at_the_fermi_level_per_eV_per_atom": 0.47, "mean_states_per_eV_per_atom_in_ranges_from_the_fermi_level": {"−1.5 to 0 eV": 0.57, "−0.3 to 0 eV": 0.63, "0 to 0.3 eV": 0.28, "0 to 1.5 eV": 0.39}, "shares_at_the_fermi_level_percent": {"S 3p": 65, "Ir 5d": 20, "Ti 3d": 13, "the rest": 2}, "states_at_the_fermi_level_per_eV_per_atom_of_its_element": {"Ti 3d": 0.24, "Ir 5d": 1.12, "S 3p": 0.46}}, "structure": {"cell": {"a": 6.677, "c": 18.01}, "sites": [["Ti", "9d", 0.5, 0, 0.5], ["Ir", "3b", 0, 0, 0.5], ["S", "6c", 0, 0, 0.2468], ["S", "18h", 0.1653, 0.8347, 0.5803]], "relaxed_in": "r²SCAN+rVV10", "starting_structure": "a calculated one from the Alexandria database"}, "ground_state": {"method": "r²SCAN+rVV10", "program": "our DFT code", "energy_above_hull_meV_per_atom": 86, "magnetic_order": "none"}, "notes_on_the_results": {"notes": ["Part of Ti 3d lies far down, among the s bands, which pull its lower mark down to −8.3 eV, and can pull its centre too, which comes out at −3.12 eV, so neither is given as a value.", "Within 1.5 eV of the Fermi level the density of states, per eV and atom and averaged over about 0.1 eV, is highest (1.18) at +1.40 eV. Within 1.5 eV of the Fermi level it is lowest (0.005) at +0.45 eV.", "The remaining notes are on the crystal's structure and ground state.", "The crystal's relaxation began in space group C2/m with 12 atoms in the primitive cell, and ended within 0.03 Å of the higher symmetry of space group R-3m.", "Spin–orbit coupling takes the ground state's density of states at the Fermi level from 0.47 to 0.57 per eV per atom."]}, "run_times": {"this_property": ["Our DFT code, r²SCAN+rVV10 single point with density of states (12 atoms, 294 k-points, 1,584-point k-mesh for the density of states): 47 s on 16 vCPUs (AMD EPYC)."]}}